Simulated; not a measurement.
{"formula": "Sr2AgO2F2", "space_group": "I4/mmm", "property": "relaxed structure and formation energy", "method": {"name": "r²SCAN", "program": "dft", "known_error": "On oxides and halides in our tests, it missed measured formation enthalpies by 0.07 eV per atom and volumes by 1% on average. Its competing phases and elements may have used any of our builds. Put on one zero, their energies agreed within 0.13 meV per atom in nine of ten, but about one magnetic run in fifty ended in another state."}, "notes": ["A learned potential took the relaxation's first steps, and DFT finished it. No distortion of lower symmetry was looked for, except any that an order of spins or orbitals brings, so the crystal may be unstable against one.", "The hull is built from a list of measured and predicted phases of these elements, in the same method. Most of those were relaxed by a learned potential and then loosely by DFT, which in a few left the potential's cell as it was.", "In our tests the cohesive energies of 22 transition metals missed by 0.4 eV per atom on average, and a compound carries its elements' errors in proportion.", "The states at the Fermi level are averaged over about 0.1 eV.", "Our list of phases has no other structure of this formula, so none was compared."], "caution": "Some of these results are doubtful; see the notes after them.", "structure": {"cell": {"a": 4.173, "c": 12.455}, "sites": [["Ag", "2a", 0, 0, 0], ["Sr", "4e", 0, 0, 0.3634], ["O", "4c", 0, 0.5, 0], ["F", "4d", 0, 0.5, 0.25]], "relaxed_in": "r²SCAN", "before_relaxation": {"source": "a calculated one, made by putting other elements into a structure from the Materials Project or the Crystallography Open Database and relaxing it with the learned potential PET-OMat", "space_group": "I4/mmm", "cell": {"a": 4.217, "c": 12.647}, "sites": [["Ag", "2a", 0, 0, 0], ["Sr", "4e", 0, 0, 0.3634], ["O", "4c", 0, 0.5, 0], ["F", "4d", 0, 0.5, 0.25]]}}, "values": {"formation_energy_eV_per_atom": -2.757, "energy_above_hull_meV_per_atom": 11, "cohesive_energy_eV_per_atom": 4.74, "band_gap_eV": 0.0, "states_at_fermi_level_per_eV_per_atom": 0.08, "unenhanced_sommerfeld_coefficient_mJ_per_K2_per_mol_of_atoms": 0.18, "density_g_per_cm3": 5.41, "volume_Å3_per_atom": 15.49, "magnetic_order": "none", "dimensions_of_bonding": 3, "is_polar": false, "nearest_neighbours_Å": {"Ag–O": 2.09, "Sr–F": 2.52}, "neighbours": {"Ag": "4 O at 2.09 Å [AgO₄ square]", "Sr": "4 F at 2.52 Å and 4 O at 2.69 Å [SrF₄O₄ cube]", "O": "2 Ag at 2.09 Å (180° apart) and 4 Sr at 2.69 Å", "F": "4 Sr at 2.52 Å"}, "shortest_distances_of_other_pairs_Å": {"Sr–Sr": 3.4, "Ag–Sr": 3.41}, "lowest_mixture_of_other_formulas": [{"formula": "SrAgO2", "space_group": "P4/mmm", "share_of_atoms": 0.571, "formation_energy_eV_per_atom": -1.663, "structure_is_from": "the Materials Project"}, {"formula": "SrF2", "space_group": "Fm-3m", "share_of_atoms": 0.429, "formation_energy_eV_per_atom": -4.24, "structure_is_from": "the Materials Project"}], "energy_above_that_mixture_meV_per_atom": 11}, "notes_on_the_results": {"notes": ["Through its 4 O, Ag shares edges with 8 Sr, and corners with 4 Ag (Ag–O–Ag 180°). Through its 4 O and 4 F, Sr shares a face with 1 Sr, edges with 4 Ag and 8 Sr, and corners with 4 Sr.", "The formation energy is relative to fcc Ag, fcc Sr (ferromagnetic in r²SCAN, unlike the real metal; the moments lower that metal by about 8 meV per Sr atom), O₂ molecules and F₂ molecules.", "No lower state came from starting with parallel or opposed spins. The first, coarse run had moments, which died in the relaxation.", "By the formula's charges, there are holes on its Ag or its anions, which r²SCAN may spread too far. So the real crystal may have moments or a gap, as most other salts with such holes do in our calculations."]}, "run_times": {"relaxation_and_ground_state": ["The learned potential PET-MAD, first guess at the structure, which DFT may not use (7 atoms): 13 s on 4 vCPUs (AMD EPYC).", "r²SCAN single point, 9 runs: from 8 s (7 atoms, 256 k-points, light settings) to 20 s (14 atoms, 128 k-points, spin-polarised, light settings) on 4 vCPUs (AMD EPYC), summing to 1.8 min.", "r²SCAN single point (14 atoms, 144 k-points, spin-polarised, light settings): 8 s on 16 vCPUs (AMD EPYC).", "r²SCAN relaxation, 2 runs (7 atoms, 400 k-points, spin-polarised, 5 steps): 9 s each on 16 vCPUs (AMD EPYC).", "r²SCAN single point with band energies (7 atoms, 400 k-points, bands at 184 k-points): 19 s on 4 vCPUs (AMD EPYC).", "Together these used 16 vCPU-minutes."]}}